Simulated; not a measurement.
{"formula": "HfZrInC", "space_group": "P-3m1", "property": "Bader charges", "method": {"name": "r²SCAN, with Bader's analysis of the density", "program": "our DFT code", "known_error": "In our tests on over 100 crystals, our DFT code's and VASP's mean charges of an element differed by 0.01 e in the median, and by about 0.3 e at most, in perchlorates, where our DFT code's match a calculation with all the electrons."}, "notes": ["Sites are numbered by element in the order of the structure's list, and are given only where an element's atoms differ by 0.05 e or more.", "A Bader charge is not an oxidation state: in a salt it's usually smaller, and in an alloy it also counts how the atoms share the space.", "Our own script averages the atoms' charges, and gives any maximum of the density on a bond between two like atoms of a non-metal or metalloid to those atoms.", "Electrons between the atoms, as in an electride, count as an atom's unless the density has a maximum there.", "The values leave out spin–orbit coupling."], "structure": {"cell": {"a": 3.338, "c": 14.918}, "sites": [["Hf", "2d", "1/3", "2/3", 0.0812], ["Zr", "2d", "1/3", "2/3", 0.4167], ["In", "2d", "1/3", "2/3", 0.7524], ["C", "1a", 0, 0, 0], ["C", "1b", 0, 0, 0.5]], "relaxed_in": "r²SCAN", "starting_structure": "a calculated one from the Open Quantum Materials Database"}, "values": {"mean_charges_e": {"Hf": 1.62, "Zr": 1.59, "In": -0.94, "C": -2.28}, "charges_of_unlike_sites_e": {"C1": -2.32, "C2": -2.23}, "mean_basin_volumes_Å3": {"Hf": 14.4, "Zr": 14.5, "In": 28.5, "C": 14.6}}, "ground_state": {"method": "r²SCAN", "program": "our DFT code", "energy_above_hull_meV_per_atom": 2, "magnetic_order": "none"}, "run_times": {"this_property": ["Our DFT code, r²SCAN single point with Bader charges (8 atoms, 900 k-points): 38 s on 4 vCPUs (Intel Xeon)."]}}